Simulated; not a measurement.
{"series": "Core levels after adsorption of TiI4 on the close-packed faces of bare metals", "what_changes": "the metal", "about": "These values are gathered from the members' own records, and the series may have further members that aren't given here. A pair of members is compared in the methods that have both. The methods disagree on it if two put it in opposite orders, each by more than any stated margin, and it's otherwise too close to tell if one is within that margin. Signs are counted likewise. A percentage is null where the mean size is within the margin. Agreement between methods doesn't show that they're right.", "quantities": [{"quantity": "Ti 2p3/2 binding energy from the Fermi level, in eV", "methods_and_checks": ["Plane-wave PAW DFT in VASP 6.6.1, as the difference of total energies with and without a core hole, corrected on a surface for the hole's periodic images. Each functional takes the same structure, which r²SCAN+rVV10 in our DFT code relaxed, mostly from a learned potential's proposal. Each element's binding energies are tied to one measured line, so the functionals' agreement on their size shows little, and it's their changes between members that test them. The runs have a frozen core, and on our test molecules r²SCAN's 2p shifts of Al, Si, P and S were on average 6 to 7% larger than all-electron PySCF's, by up to 0.6 eV, and some metals' were off by as large a share or more. A small shift whose initial- and final-state parts nearly cancel can be off by a larger one. A member with unlike atoms of an element gives the sort that its note names. Unless the quantity names an element, that atom can be of another element from one member to the next, as the one that binds comes first. Outside metals each face has its own zero, its vacuum level, so a change of binding energy between faces includes that of their potentials, and spectra wouldn't show it as it stands. Members can differ in their site and coverage, and their own records have the known errors."], "members": [{"member": "bare Mo(110)", "note": "The runs have no spin, and for such a Ti cases with and without spin compare poorly.", "RPBE": 453.88, "PBEsol": 453.89}, {"member": "bare Ru(0001)", "note": "The runs have no spin, and for such a Ti cases with and without spin compare poorly.", "RPBE": 454.26, "PBEsol": 454.25}, {"member": "bare Rh(111)", "note": "The runs have no spin, and for such a Ti cases with and without spin compare poorly.", "RPBE": 454.43, "PBEsol": 454.42}, {"member": "bare Ir(111)", "note": "The runs have no spin, and for such a Ti cases with and without spin compare poorly.", "RPBE": 454.47, "PBEsol": 454.46}]}, {"quantity": "shift from free TiI4's Ti bonded to 4 I, in eV", "methods_and_checks": ["Plane-wave PAW DFT in VASP 6.6.1, as the difference of total energies with and without a core hole, corrected on a surface for the hole's periodic images. Each functional takes the same structure, which r²SCAN+rVV10 in our DFT code relaxed, mostly from a learned potential's proposal. Each element's binding energies are tied to one measured line, so the functionals' agreement on their size shows little, and it's their changes between members that test them. The runs have a frozen core, and on our test molecules r²SCAN's 2p shifts of Al, Si, P and S were on average 6 to 7% larger than all-electron PySCF's, by up to 0.6 eV, and some metals' were off by as large a share or more. A small shift whose initial- and final-state parts nearly cancel can be off by a larger one. A member with unlike atoms of an element gives the sort that its note names. Unless the quantity names an element, that atom can be of another element from one member to the next, as the one that binds comes first. Outside metals each face has its own zero, its vacuum level, so a change of binding energy between faces includes that of their potentials, and spectra wouldn't show it as it stands. Members can differ in their site and coverage, and their own records have the known errors."], "members": [{"member": "bare Mo(110)", "note": "The runs have no spin, and for such a Ti cases with and without spin compare poorly.", "RPBE": -4.45, "PBEsol": -4.18}, {"member": "bare Ru(0001)", "note": "The runs have no spin, and for such a Ti cases with and without spin compare poorly.", "RPBE": -3.65, "PBEsol": -3.39}, {"member": "bare Rh(111)", "note": "The runs have no spin, and for such a Ti cases with and without spin compare poorly.", "RPBE": -3.38, "PBEsol": -3.11}, {"member": "bare Ir(111)", "note": "The runs have no spin, and for such a Ti cases with and without spin compare poorly.", "RPBE": -2.95, "PBEsol": -2.71}]}, {"quantity": "I 3d5/2 binding energy from the Fermi level, in eV", "methods_and_checks": ["Plane-wave PAW DFT in VASP 6.6.1, as the difference of total energies with and without a core hole, corrected on a surface for the hole's periodic images. Each functional takes the same structure, which r²SCAN+rVV10 in our DFT code relaxed, mostly from a learned potential's proposal. Each element's binding energies are tied to one measured line, so the functionals' agreement on their size shows little, and it's their changes between members that test them. The runs have a frozen core, and on our test molecules r²SCAN's 2p shifts of Al, Si, P and S were on average 6 to 7% larger than all-electron PySCF's, by up to 0.6 eV, and some metals' were off by as large a share or more. A small shift whose initial- and final-state parts nearly cancel can be off by a larger one. A member with unlike atoms of an element gives the sort that its note names. Unless the quantity names an element, that atom can be of another element from one member to the next, as the one that binds comes first. Outside metals each face has its own zero, its vacuum level, so a change of binding energy between faces includes that of their potentials, and spectra wouldn't show it as it stands. Members can differ in their site and coverage, and their own records have the known errors."], "members": [{"member": "bare Mo(110)", "note": "", "r²SCAN": 620.39, "RPBE": 620.42, "PBEsol": 620.41}, {"member": "bare Ru(0001)", "note": "", "r²SCAN": 620.1, "RPBE": 620.15, "PBEsol": 620.14}, {"member": "bare Rh(111)", "note": "", "r²SCAN": 619.9, "RPBE": 619.94, "PBEsol": 619.94}, {"member": "bare Ir(111)", "note": "", "r²SCAN": 619.66, "RPBE": 619.73, "PBEsol": 619.74}], "agreement": {"margin": 0.1, "all methods": {"on_each_member's_sign": {"agree": 4, "disagree": 0}, "on_each_pair's_order": {"agree": 6, "disagree": 0}}, "RPBE against r²SCAN": {"on_each_member's_sign": {"agree": 4, "disagree": 0}, "on_each_pair's_order": {"agree": 6, "disagree": 0}, "mean_difference": 0.0475, "mean_absolute_difference_as_percent_of_the_mean_size": 0.0, "mean_absolute_difference_in_changes_between_members_as_percent_of_their_mean_size": 5.4}, "PBEsol against r²SCAN": {"on_each_member's_sign": {"agree": 4, "disagree": 0}, "on_each_pair's_order": {"agree": 6, "disagree": 0}, "mean_difference": 0.045, "mean_absolute_difference_as_percent_of_the_mean_size": 0.0, "mean_absolute_difference_in_changes_between_members_as_percent_of_their_mean_size": 7.5}}}, {"quantity": "shift from free TiI4's I bonded to Ti, in eV", "methods_and_checks": ["Plane-wave PAW DFT in VASP 6.6.1, as the difference of total energies with and without a core hole, corrected on a surface for the hole's periodic images. Each functional takes the same structure, which r²SCAN+rVV10 in our DFT code relaxed, mostly from a learned potential's proposal. Each element's binding energies are tied to one measured line, so the functionals' agreement on their size shows little, and it's their changes between members that test them. The runs have a frozen core, and on our test molecules r²SCAN's 2p shifts of Al, Si, P and S were on average 6 to 7% larger than all-electron PySCF's, by up to 0.6 eV, and some metals' were off by as large a share or more. A small shift whose initial- and final-state parts nearly cancel can be off by a larger one. A member with unlike atoms of an element gives the sort that its note names. Unless the quantity names an element, that atom can be of another element from one member to the next, as the one that binds comes first. Outside metals each face has its own zero, its vacuum level, so a change of binding energy between faces includes that of their potentials, and spectra wouldn't show it as it stands. Members can differ in their site and coverage, and their own records have the known errors."], "members": [{"member": "bare Mo(110)", "note": "", "r²SCAN": -1.13, "RPBE": -1.21, "PBEsol": -1.02}, {"member": "bare Ru(0001)", "note": "", "r²SCAN": -1.0, "RPBE": -1.06, "PBEsol": -0.85}, {"member": "bare Rh(111)", "note": "", "r²SCAN": -1.11, "RPBE": -1.16, "PBEsol": -0.94}, {"member": "bare Ir(111)", "note": "", "r²SCAN": -0.93, "RPBE": -0.99, "PBEsol": -0.79}], "agreement": {"margin": 0.1, "all methods": {"on_each_member's_sign": {"agree": 4, "disagree": 0}, "on_each_pair's_order": {"agree": 3, "disagree": 0, "too_close_to_tell": 3}}, "RPBE against r²SCAN": {"on_each_member's_sign": {"agree": 4, "disagree": 0}, "on_each_pair's_order": {"agree": 3, "disagree": 0, "too_close_to_tell": 3}, "mean_difference": -0.0625, "mean_absolute_difference_as_percent_of_the_mean_size": 6.0, "mean_absolute_difference_in_changes_between_members_as_percent_of_their_mean_size": 12.7}, "PBEsol against r²SCAN": {"on_each_member's_sign": {"agree": 4, "disagree": 0}, "on_each_pair's_order": {"agree": 3, "disagree": 0, "too_close_to_tell": 3}, "mean_difference": 0.143, "mean_absolute_difference_as_percent_of_the_mean_size": 13.7, "mean_absolute_difference_in_changes_between_members_as_percent_of_their_mean_size": 26.8}}}, {"quantity": "shift from the substrate's own line, of a surface atom that the species has changed, in eV", "methods_and_checks": ["Plane-wave PAW DFT in VASP 6.6.1, as the difference of total energies with and without a core hole, corrected on a surface for the hole's periodic images. Each functional takes the same structure, which r²SCAN+rVV10 in our DFT code relaxed, mostly from a learned potential's proposal. Each element's binding energies are tied to one measured line, so the functionals' agreement on their size shows little, and it's their changes between members that test them. The runs have a frozen core, and on our test molecules r²SCAN's 2p shifts of Al, Si, P and S were on average 6 to 7% larger than all-electron PySCF's, by up to 0.6 eV, and some metals' were off by as large a share or more. A small shift whose initial- and final-state parts nearly cancel can be off by a larger one. A member with unlike atoms of an element gives the sort that its note names. Unless the quantity names an element, that atom can be of another element from one member to the next, as the one that binds comes first. Outside metals each face has its own zero, its vacuum level, so a change of binding energy between faces includes that of their potentials, and spectra wouldn't show it as it stands. Members can differ in their site and coverage, and their own records have the known errors."], "members": [{"member": "bare Mo(110)", "note": "3d5/2 of surface Mo bonded to 10 Mo, and to Ti and I of the species; the mean of 2 at -0.41 and 2 at -0.11 in r²SCAN; its own record has a doubt; its sort is unchecked against measurements", "r²SCAN": -0.26, "RPBE": -0.26, "PBEsol": -0.25}, {"member": "bare Ru(0001)", "note": "3d5/2 of surface Ru bonded to 9 Ru, and to Ti of the species; its own record has a doubt; its sort is unchecked against measurements", "r²SCAN": -0.34, "RPBE": -0.34, "PBEsol": -0.35}, {"member": "bare Rh(111)", "note": "3d5/2 of surface Rh bonded to 9 Rh, and to I and Ti of the species; its own record has a doubt; its sort is unchecked against measurements", "r²SCAN": -0.33, "RPBE": -0.33, "PBEsol": -0.33}, {"member": "bare Ir(111)", "note": "4f7/2 of surface Ir bonded to 9 Ir, and to Ti of the species; its own record has a doubt; its sort is unchecked against measurements", "r²SCAN": -0.28, "RPBE": -0.28, "PBEsol": -0.28}], "agreement": {"margin": 0.1, "all methods": {"on_each_member's_sign": {"agree": 4, "disagree": 0}, "on_each_pair's_order": {"agree": 0, "disagree": 0, "too_close_to_tell": 6}}, "RPBE against r²SCAN": {"on_each_member's_sign": {"agree": 4, "disagree": 0}, "on_each_pair's_order": {"agree": 0, "disagree": 0, "too_close_to_tell": 6}, "mean_difference": 0.0, "mean_absolute_difference_as_percent_of_the_mean_size": 0.0, "mean_absolute_difference_in_changes_between_members_as_percent_of_their_mean_size": null}, "PBEsol against r²SCAN": {"on_each_member's_sign": {"agree": 4, "disagree": 0}, "on_each_pair's_order": {"agree": 0, "disagree": 0, "too_close_to_tell": 6}, "mean_difference": 0.0, "mean_absolute_difference_as_percent_of_the_mean_size": 1.7, "mean_absolute_difference_in_changes_between_members_as_percent_of_their_mean_size": null}}}]}